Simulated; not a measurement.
{"formula": "Zr2SnC", "space_group": "P6_3/mmc", "property": "relaxed structure and ground state", "method": {"name": "LDA", "program": "dft", "in_general": "The crystal is relaxed with density functional theory in a plane-wave PAW code, using LDA, the local density approximation, with spin. DFT starts from a learned potential's guess (PET-MAD or PET-OMat) where that lies near the starting structure, and from the starting structure too where the guess goes far. A few collinear magnetic orders are tried wherever a moment survives, and the relaxation keeps the starting symmetry unless such an order lowers it. All this is at 0 K, for perfectly ordered crystals, without zero-point energy, spin–orbit coupling, a Hubbard U or long-range dispersion forces.", "caveats": ["Its PAW files were made for PBE, and in tests two programs' LDA formation energies typically differed by 0.01 eV per atom, and by 0.02 in oxides."]}, "values": {"volume_Å3_per_atom": 17.22, "density_g_per_cm3": 7.55, "formation_energy_eV_per_atom": -0.888, "band_gap_eV": 0.0, "magnetic_order": "none"}, "structure": {"cell": {"a": 3.315, "c": 14.48}, "sites": [["Zr", "4f", "1/3", "2/3", 0.5855], ["Sn", "2c", "1/3", "2/3", 0.25], ["C", "2a", 0, 0, 0]], "relaxed_in": "LDA", "starting_structure": "a calculated one from the Materials Project", "before_relaxation": {"space_group": "P6_3/mmc", "cell": {"a": 3.377, "c": 14.655}, "sites": [["Zr", "4f", "1/3", "2/3", 0.5849], ["Sn", "2c", "1/3", "2/3", 0.25], ["C", "2a", 0, 0, 0]]}}, "notes_on_the_results": {"notes": ["Relaxed Zr₂SnC: space group P6_3/mmc, 8 atoms in the primitive cell, 17.22 Å³ per atom, 7.55 g/cm³", "Neighbours: Zr has 3 C at 2.28 Å, 3 Sn at 3.06 Å and 9 Zr (3 at 3.13 and 6 at 3.31 Å). Sn has 6 Zr at 3.06 Å and 6 Sn at 3.31 Å [anticuboctahedron]. C has 6 Zr at 2.28 Å [CZr₆ octahedron, angles 87 to 93°].", "Formation energy: −0.888 eV per atom, from ω-Zr (space group P6/mmm; LDA puts this form 15 meV per atom lower than hcp Zr), white Sn (space group I4_1/amd; LDA puts this form 18 meV per atom lower than grey Sn) and graphite (space group P6_3/mmc).", "Magnetism: no moments. No lower state came from starting with parallel spins.", "Band gap (LDA): none, so it is a metal. The density of states at the Fermi level, averaged over about 0.1 eV, is 0.42 per eV per atom."]}, "run_times": {"this_calculation": ["LDA single point, 5 runs (8 atoms): from 7 s (98 k-points, spin-polarised) to 16 s (900 k-points) on 4 vCPUs (Intel Xeon), summing to 47 s.", "LDA relaxation, 2 runs (8 atoms): 12 s (363 k-points, 5 steps) and 28 s (900 k-points, 4 steps) on 4 vCPUs (Intel Xeon).", "LDA single point with band energies (8 atoms, 432 k-points, bands at 150 k-points): 20 s on 4 vCPUs (Intel Xeon).", "Together these used 7.1 vCPU-minutes."]}}